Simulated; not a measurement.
{"reaction": "[CdF₃(H₂O)₃]⁻ + F⁻ ⇌ [CdF₄(H₂O)₂]²⁻ + H₂O", "what": "Binding of F⁻, to give Cd(II) with 4 × fluoride, at a net charge of −2", "ligand": {"name": "fluoride", "as_a_neutral_molecule": "HF", "SMILES_without_its_movable_protons,_and_with_its_donors_numbered": "[F-:1]"}, "about": "An equilibrium in water at 25 °C and infinite dilution, of the sort that decides what wet etches, cleans and polishes dissolve and keep in solution. A complex here has one central atom, and is given in its lowest form found, with whatever number of bound waters that has. Ions and ligands are crossed to fill series, so many of these species would really precipitate, polymerise or react further, or form too slowly to be seen, and none of that is considered.", "series": ["Binding of F⁻, to give M(II) with 4 × fluoride, at a net charge of −2", "Binding of L, with a charge of −1, to give Cd(II) with 4 × L, at a net charge of −2", "Binding of F⁻, to give Cd(II) with n × fluoride, at a net charge of +2 − n"], "method": {"solvent": "There are two models of the water, both inside a continuum. The fuller one gives each solute 12 explicit outer waters, beyond any that are bound to its centre. The other has no outer waters. The continuum has no hydrogen bonds, and hydrates small or highly charged ions too weakly, so without outer waters a reaction that neutralises charge is often too favourable by many powers of ten.", "structures": "The learned potential OrbMol-v2, with a cheap continuum and corrections from DFT, searched the number of bound waters, the donors, the protons' places, the shape and the conformation. The lowest forms were then relaxed in B3LYP-D4 by PySCF, in C-PCM water with SMD's radii, with def2-SVP on H to F, def2-TZVP on heavier atoms (less the main groups' f functions), and diffuse functions on N, chalcogens and halogens. They were ranked by their free energy in ωB97M-V, the main method, less 8 kJ/mol for each bound water, which is our estimate of its gain from outer waters. The lowest was given outer waters, as were any close second and any likely form with one or two more bound waters, which may last only among outer ones. The lowest of those was then taken, by that method and the potential's vibrations, or by DFT's own where those were in doubt. It's used in every method. The model with no outer waters uses the form from which that cluster was begun, which needn't be its own lowest. Except under its clusters, a species is described below as it is with no outer waters.", "outer_waters": "The learned potential searched about 250 arrangements of the outer waters on that form, and B3LYP-D4 relaxed the whole of the likeliest cluster in which the solute keeps its protons and ligands. Its vibrations are from one-sided differences of DFT's forces, less the potential's estimate of their anharmonic error. A solute X has the chemical potential of X(H₂O)₁₂, less that of (H₂O)₁₂ at a twelfth of the liquid's concentration. One minimum so stands for the liquid's many arrangements. Bound waters may come off as it relaxes, which leaves more than 12 outer ones, and those further ones are subtracted at water's own chemical potential. The solute's conformation isn't searched again among the waters, so it may keep an inner hydrogen bond that they would really open. A free ligand, or an ion with only water's ligands, usually has the mean of two or three independent searches. Any CCSD(T) value with outer waters is ωB97M-V's, plus what CCSD(T) changes in the reaction without them, in which each proton is for this counted as H₃O⁺ less H₂O. There is none if a species has another form among the waters.", "free_energies": "All methods share the terms for nuclear motion: a rigid rotor with B3LYP-D4's unscaled harmonic vibrations, from differences of its forces, with Grimme's free-rotor entropy for modes under about 100 cm⁻¹. Small imaginary wavenumbers, which waters' nearly free turns often give, count as real. The terms include the spin's multiplicity and the symmetry number, which for a complex and its clusters is that of its donors on the nearest ideal polyhedron, halved if it's chiral and its ligand isn't. A linear complex has the whole molecule's, if that is larger. Other forms, conformers and orbital degeneracy aren't counted. Solutes are at 1 mol/L, and water is the pure liquid.", "energies": "Final energies are single points by PySCF, in the def2-TZVPD basis with density fitting, in SMD's continuum of water at 25 °C, with SMD18's radii for Br and I and at least 2 Å for each metal. Elements past Kr have def2's scalar-relativistic core potentials, and there is no other relativity, no spin–orbit coupling and no counterpoise correction. The second continuum is C-PCM, with 1.2 times the van der Waals radii (1.32 Å for H, and at least 2.4 Å for metals) and no surface tensions. The values in a vacuum are on the same structures. There most ions with two or more negative charges don't bind their last electrons, which only the basis holds in. CCSD(T) is a composite estimate of its basis limit in a vacuum, with ωB97M-V's solvation energy added: Hartree–Fock in quadruple zeta, MP2's correlation extrapolated from triple and quadruple zeta (both by PySCF), and Psi4's DLPNO-CCSD(T) less its local MP2 in triple zeta, with its normal cut-offs, but for a tight one on pairs and looser ones on triples. The bases are jun-cc-pV(n+d)Z for H, B to F and Al to Cl, cc-pwCVnZ for the d block, and aug-cc-pwCVnZ less its highest diffuse shell for the heavier p block, with core potentials from Cu on. The d block's outer cores and the heavier p block's d shells are correlated, and other cores are frozen. On 14 small reactions of ours, the local approximation was 0.014 eV (0.6% of their mean size) from canonical CCSD(T) on average, and at most 0.04 eV (3%), and bound every complex a little too weakly.", "water": "With outer waters, a water molecule's chemical potential is the step from (H₂O)₁₂ to (H₂O)₁₃, by the means of about 16 searches of each. Without them, it's that of one molecule in the continuum, at 55.34 mol/L.", "properties": "Charges, spins and Wiberg's bond orders are of ωB97M-V's orbitals in SMD, in intrinsic atomic orbitals that are built on the free atoms' Hartree–Fock orbitals. The frontier levels are that calculation's too, where the lowest empty one is often a diffuse state, and the dipole is about the centre of mass.", "tests": "Of 464 species that were searched again with twice the starts, 13 came out over 14 kJ/mol lower with outer waters, which is 2.5 powers of ten in a constant, and 13 as much higher. The largest fall was 25 kJ/mol. Of 925 searches of outer waters on ions that had several, 1 ended over 25 kJ/mol above their middle one, or the lower of two. Such a stray is left out, but wouldn't be noticed in a complex with a ligand, which nearly always has only one. In 189 reactions with no outer waters, ωB97M-V/def2-QZVPPD was 2.9 kJ/mol from the main method on average (4.2% of their free energies' mean size). In 189 reactions with no outer waters, ωB97M-V by Psi4 was 0.9 kJ/mol from the main method on average (1.3% of their free energies' mean size).", "runs": "The runs below include those on rival forms, whose warnings needn't apply to the forms that are used."}, "results": [{"model": "with 12 outer waters", "equation": "[CdF₃(H₂O)₃]⁻ + F⁻ ⇌ [CdF₄(H₂O)₂]²⁻ + H₂O", "known_error": "Against 553 binding constants that were measured, or follow from measured constants, ωB97M-V's values with 12 outer waters were 2.5 powers of ten off on average (50% of their mean size), with a mean error of +1.8. The other methods' average misses were: PBE0-D3(BJ) 3.3, r²SCAN-D4 2.9, CCSD(T) 2.5 (on 131). Between like-charged cases that differ only in the ion or the ligand, the 2741 changes were off by 67% of their measured mean size, and 92% of the 1754 of a power of ten or more had the right sign. Within one oxidation state, the 2708 changes were off by 67% of their measured mean size, and 92% of the 1736 of a power of ten or more had the right sign. The check of ωB97M-V, whose marks were 2 powers of ten, 50% and 85%, was missed. For the 270 with a ligand that we class, like this one, as binding by one donor, the mean error was +0.3, with a standard deviation of 1.9. For the 12 with this case's charges, the mean error was −0.8, with a standard deviation of 2.0. For the 25 with this ion, the mean error was +1.1, with a standard deviation of 2.6. For the 44 with this ligand, the mean error was +0.1, with a standard deviation of 1.5.", "scatter": "Independent searches of one solute's outer waters scatter by about 6 kJ/mol, which here is a standard deviation of about 1.5 in the value.", "log₁₀ K of binding": {"ωB97M-V": -3.2, "PBE0-D3(BJ)": -3.7, "r²SCAN-D4": -3.1}, "agreement": "The 3 methods agree in sign, and span 0.6, or 19% of ωB97M-V's value. They share the structures and the model of the water, whose errors aren't in that spread."}, {"model": "with no outer waters", "equation": "[CdF₃(H₂O)₂]⁻ + F⁻ ⇌ [CdF₄]²⁻ + 2 H₂O", "known_error": "Against 553 binding constants that were measured, or follow from measured constants, ωB97M-V's values with no outer waters were 9.3 powers of ten off on average (185% of their mean size), with a mean error of +9.3. The other methods' average misses were: PBE0-D3(BJ) 10.0, r²SCAN-D4 10.1, LC-ωPBE-D3(BJ) 10.4, CCSD(T) 9.1 (on 188). Between like-charged cases that differ only in the ion or the ligand, the 2741 changes were off by 121% of their measured mean size, and 93% of the 1754 of a power of ten or more had the right sign. Within one oxidation state, the 2708 changes were off by 120% of their measured mean size, and 93% of the 1736 of a power of ten or more had the right sign. The check of ωB97M-V, whose marks were 2 powers of ten, 50% and 85%, was missed. For the 270 with a ligand that we class, like this one, as binding by one donor, the mean error was +6.9, with a standard deviation of 5.1. For the 12 with this case's charges, the mean error was +3.5, with a standard deviation of 5.4. For the 25 with this ion, the mean error was +6.9, with a standard deviation of 4.5. For the 44 with this ligand, the mean error was +14.4, with a standard deviation of 3.7.", "log₁₀ K of binding": {"ωB97M-V": 8.2, "PBE0-D3(BJ)": 8.4, "r²SCAN-D4": 8.0, "LC-ωPBE-D3(BJ)": 8.7, "CCSD(T)": 9.5}, "agreement": "The 5 methods agree in sign, and span 1.5, or 18% of ωB97M-V's value. They share the structures and the model of the water, whose errors aren't in that spread.", "in_another_continuum": {"ωB97M-V in C-PCM": 8.0}}], "free_energy's_parts_kJ_per_mol": {"ωB97M-V energy in a vacuum": 209.5, "ωB97M-V SMD solvation": -230.5, "B3LYP-D4 nuclear motion, with spin and symmetry": -25.9, "total with no outer waters": -46.9, "ωB97M-V change to the model with outer waters": 64.9, "total with 12 outer waters": 18.0}, "species": [{"species": "[CdF₃(H₂O)₂]⁻", "spin": "singlet", "coordination_number": 5, "shape": "distorted trigonal bipyramidal", "opposite_each_other": ["H₂O and H₂O"], "bonds_to_the_centre": [{"donor": "F", "B3LYP-D4_lengths_Å": [2.124, 2.125, 2.188], "ωB97M-V_bond_orders": [0.17, 0.17, 0.13]}, {"donor": "H₂O", "B3LYP-D4_lengths_Å": [2.393, 2.587], "ωB97M-V_bond_orders": [0.09, 0.06]}], "ωB97M-V_charges_e": {"Cd": 1.61, "F, on average": -0.88, "H₂O, on average": 0.01}, "most_positive_proton": {"on": "O", "ωB97M-V_charge_e": 0.429, "B3LYP-D4_bond_length_Å": 0.971}, "ωB97M-V_levels_eV": {"highest filled": -11.179, "lowest empty": 0.547}, "ωB97M-V_dipole_D": 5.56, "ωB97M-V_SMD_solvation_energy_kJ_per_mol": -320.8, "CCSD_T1_diagnostic": 0.0139, "B3LYP-D4_zero_point_energy_kJ_per_mol": 133.5, "symmetry_number": 6, "searched": {"relaxations by the learned potential": 352, "constitutions ranked by DFT": 15, "forms that DFT began to relax": 16}, "other_forms": [{"form": "[CdF₃(H₂O)₄]⁻", "spin": "singlet", "shape": "pentagonal bipyramidal", "donors": {"F": 3, "H₂O": 4}, "free_energy_above_it_with_no_outer_waters_kJ_per_mol": {"ωB97M-V": 13.5, "PBE0-D3(BJ)": 16.1, "r²SCAN-D4": -0.1, "LC-ωPBE-D3(BJ)": 24.1}}, {"form": "[CdF₃(H₂O)]⁻", "spin": "singlet", "shape": "tetrahedral", "donors": {"F": 3, "H₂O": 1}, "free_energy_above_it_with_no_outer_waters_kJ_per_mol": {"ωB97M-V": -1.7, "PBE0-D3(BJ)": -3.4, "r²SCAN-D4": 4.3, "LC-ωPBE-D3(BJ)": -6.7}}], "forms_compared_with_outer_waters": {"about": "Each is from its own search, and as DFT left it. Their free energies are by ωB97M-V and the learned potential's vibrations, and are unsure by about 10 kJ/mol. ", "forms": [{"form": "[CdF₃(H₂O)₃]⁻", "spin": "singlet", "shape": "octahedral", "donors": {"F": 3, "H₂O": 3}, "free_energy_kJ_per_mol": 0}, {"form": "[CdF₃(H₂O)₄]⁻", "spin": "singlet", "shape": "capped trigonal prismatic", "donors": {"F": 3, "H₂O": 4}, "free_energy_kJ_per_mol": 45}]}, "its_clusters_with_outer_waters": [{"its_form_in_this_cluster": {"form": "[CdF₃(H₂O)₃]⁻", "spin": "singlet", "shape": "octahedral", "donors": {"F": 3, "H₂O": 3}}, "hydrogen_bonds_given_to_the_outer_waters": 6, "hydrogen_bonds_taken_from_them": 9, "ωB97M-V_charge_on_them_e": -0.26, "B3LYP-D4_bonds_to_the_centre_Å": {"F": [2.228, 2.267, 2.326], "H₂O": [2.336, 2.353, 2.386]}, "ωB97M-V_chemical_potential_less_that_with_no_outer_waters_kJ_per_mol": -96.0}]}, {"species": "F⁻", "spin": "singlet", "ωB97M-V_most_negative_donor's_charge_e": -1.0, "ωB97M-V_levels_eV": {"highest filled": -10.196, "lowest empty": 3.901}, "ωB97M-V_dipole_D": 0.0, "ωB97M-V_SMD_solvation_energy_kJ_per_mol": -358.7, "CCSD_T1_diagnostic": 0.0207, "B3LYP-D4_zero_point_energy_kJ_per_mol": 0.0, "symmetry_number": 1, "its_clusters_with_outer_waters": [{"hydrogen_bonds_given_to_the_outer_waters": 0, "hydrogen_bonds_taken_from_them": 5, "ωB97M-V_charge_on_them_e": -0.36, "ωB97M-V_chemical_potential_less_that_with_no_outer_waters_kJ_per_mol": -73.5}, {"hydrogen_bonds_given_to_the_outer_waters": 0, "hydrogen_bonds_taken_from_them": 4, "ωB97M-V_charge_on_them_e": -0.35, "ωB97M-V_chemical_potential_less_that_with_no_outer_waters_kJ_per_mol": -68.4}, {"hydrogen_bonds_given_to_the_outer_waters": 0, "hydrogen_bonds_taken_from_them": 4, "ωB97M-V_charge_on_them_e": -0.33, "ωB97M-V_chemical_potential_less_that_with_no_outer_waters_kJ_per_mol": -70.5}]}, {"species": "[CdF₄]²⁻", "spin": "singlet", "coordination_number": 4, "shape": "tetrahedral", "bonds_to_the_centre": [{"donor": "F", "B3LYP-D4_lengths_Å": [2.152, 2.152, 2.153, 2.153], "ωB97M-V_bond_orders": [0.16, 0.16, 0.16, 0.16]}], "ωB97M-V_charges_e": {"Cd": 1.61, "F, on average": -0.9}, "ωB97M-V_levels_eV": {"highest filled": -10.888, "lowest empty": 0.705}, "ωB97M-V_dipole_D": 0.02, "ωB97M-V_SMD_solvation_energy_kJ_per_mol": -848.5, "CCSD_T1_diagnostic": 0.0153, "B3LYP-D4_zero_point_energy_kJ_per_mol": 10.7, "B3LYP-D4_symmetric_stretch_of_the_bonds_to_the_centre_cm⁻¹": 386, "symmetry_number": 12, "searched": {"relaxations by the learned potential": 352, "constitutions ranked by DFT": 11, "forms that DFT began to relax": 11}, "B3LYP-D4_harmonic_wavenumbers_cm⁻¹": "52 62 68 74 75 356 356 356 386", "B3LYP-D4_atoms_Å": "Cd 0.000 0.000 0.000; F 1.124 1.811 0.301; F -0.286 -0.332 -2.107; F -1.914 0.184 0.966; F 1.080 -1.660 0.843", "its_clusters_with_outer_waters": [{"its_form_in_this_cluster": {"form": "[CdF₄(H₂O)₂]²⁻", "spin": "singlet", "shape": "octahedral", "donors": {"F": 4, "H₂O": 2}}, "hydrogen_bonds_given_to_the_outer_waters": 4, "hydrogen_bonds_taken_from_them": 11, "ωB97M-V_charge_on_them_e": -0.56, "B3LYP-D4_bonds_to_the_centre_Å": {"F": [2.226, 2.262, 2.271, 2.283], "H₂O": [2.397, 2.4]}, "ωB97M-V_chemical_potential_less_that_with_no_outer_waters_kJ_per_mol": -120.0}], "the_first_cluster's_B3LYP-D4_atoms_Å": "Cd 0.000 0.000 0.000; F 0.533 1.564 1.558; F -2.163 0.195 0.488; F -0.433 -1.396 -1.726; F 0.384 -1.803 1.347; O 2.329 -0.107 -0.558; O -0.255 1.787 -1.582; H 2.566 -1.056 -0.404; H 2.783 0.417 0.158; H 0.593 1.784 -2.087; H -0.914 1.408 -2.210; O -1.752 -2.980 2.289; H -1.513 -3.782 2.775; H -0.901 -2.607 1.936; O 2.223 1.470 -2.775; H 2.385 0.800 -2.068; H 2.149 0.959 -3.596; O 3.176 1.448 1.472; H 2.208 1.587 1.613; H 3.451 0.832 2.192; O 3.831 -0.412 3.409; H 2.917 -0.756 3.601; H 4.144 -0.040 4.247; O 1.313 -1.324 3.793; H 1.013 -1.555 2.880; H 0.754 -0.538 4.007; O 2.505 -2.768 0.047; H 2.105 -3.094 -0.793; H 1.723 -2.537 0.603; O -2.608 -0.383 3.024; H -2.482 -0.097 2.082; H -2.384 -1.336 2.987; O -1.941 0.201 -3.114; H -1.710 0.149 -4.053; H -1.393 -0.502 -2.668; O -0.344 0.888 3.982; H -1.188 0.438 3.735; H 0.005 1.198 3.112; O -3.346 -2.164 0.068; H -2.946 -1.263 0.140; H -2.905 -2.647 0.795; O 1.123 -3.386 -2.281; H 0.512 -2.612 -2.122; H 1.615 -3.160 -3.084; O -1.080 3.663 1.383; H -0.476 2.882 1.444; H -1.530 3.688 2.240"}], "run_times": ["a search by a learned potential (OrbMol-v2, with a cheap continuum), with single points by B3LYP-D4 in C-PCM water in PySCF, 3 runs (3 to 13 atoms): 18 to 103 s each on 8 vCPUs (AMD EPYC).", "relaxation of the likeliest forms by B3LYP-D4 in C-PCM water, in PySCF, 3 runs (3 to 10 atoms): 17 to 308 s each on 4 vCPUs (AMD EPYC, Intel Xeon).", "a search by a learned potential (OrbMol-v2, with a cheap continuum), with single points and forces by B3LYP-D4 in C-PCM water in PySCF, 2 runs (14 to 16 atoms): 187 to 249 s each on 8 vCPUs (AMD EPYC, Intel Xeon).", "relaxation of the likeliest forms by B3LYP-D4 in C-PCM water, in PySCF, 2 runs (14 to 16 atoms): 403 to 448 s each on 8 vCPUs (AMD EPYC).", "vibrations by B3LYP-D4 in C-PCM water, in PySCF, 4 runs (3 to 10 atoms): 5 to 266 s each on 4 vCPUs (AMD EPYC, Intel Xeon).", "def2-TZVPD single points in PySCF, in four functionals in SMD water, and in ωB97M-V also in C-PCM and a vacuum, 9 runs (1 to 16 atoms): 8 to 287 s each on 4 vCPUs (AMD EPYC, Intel Xeon).", "vibrations by B3LYP-D4 in C-PCM water, in PySCF (16 atoms): 256 s on 16 vCPUs (Intel Xeon).", "a search of outer waters by a learned potential (OrbMol-v2, with a cheap continuum), 7 runs (37 to 52 atoms): 409 to 1,018 s each on 32 vCPUs (AMD EPYC).", "relaxation with outer waters by B3LYP-D4 in C-PCM water, in PySCF, 7 runs (37 to 52 atoms): 219 to 1,064 s each on 16 vCPUs (AMD EPYC).", "def2-TZVPD single points in PySCF, in three functionals in SMD water, 4 runs (41 to 52 atoms): 521 to 1,160 s each on 16 vCPUs (AMD EPYC, Intel Xeon).", "vibrations with outer waters by B3LYP-D4 in C-PCM water, in PySCF, 7 runs (37 to 47 atoms): 590 to 1,518 s each on 32 vCPUs (AMD EPYC, Intel Xeon).", "single point by B3LYP-D4 in C-PCM water, in PySCF (1 atoms): 10 s on 4 vCPUs (AMD EPYC).", "def2-TZVPD single points in PySCF, in three functionals in SMD water, 3 runs (37 atoms): 510 to 528 s each on 8 vCPUs (AMD EPYC).", "a search for forms with more bound waters by a learned potential (OrbMol-v2, with a cheap continuum), with single points by B3LYP-D4 in C-PCM water in PySCF (11 atoms): 34 s on 8 vCPUs (AMD EPYC)."]}